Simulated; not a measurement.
{"formula": "C2H5N2Cl", "space_group": "Cmc2_1", "property": "electric field gradients and quadrupole couplings", "method": {"name": "r²SCAN+rVV10", "program": "dft", "known_error": "In our tests on 74 crystals, 83 quadrupole couplings of various elements lay typically 10% from the measured ones, and within 25% four times in five, though small ones can be far off."}, "notes": ["The gradients are for atoms at rest. Vzz is the tensor's principal value of largest size. A coupling is the size of eQVzz/h, for the isotope's tabulated quadrupole moment Q (Stone, IAEA, INDC(NDS)-0833, 2021). A site's number counts its element's sites in the structure's order.", "Our tests had no ²H, and no ¹⁴N in a molecule. Where water or a CH₃, NH₃ or NH₄ group turns, a measured coupling is an average, and can be far smaller.", "The remaining notes are on the crystal's structure and ground state.", "In a crystal of molecules, the gap in r²SCAN+rVV10 was typically 35 to 45% narrower than by G₀W₀ in our tests."], "caution": "Some of these results are doubtful; see the notes after them.", "structure": {"cell": {"a": 5.019, "b": 9.057, "c": 9.178}, "sites": [["C", "4a", 0, 0.0407, 0], ["C", "4a", 0, 0.1193, 0.4913], ["H", "4a", 0, 0.2988, 0.6378], ["H", "8b", 0.1695, 0.1481, 0.6944], ["H", "8b", 0.1788, 0.1547, 0.4335], ["N", "4a", 0, 0.1679, 0.0033], ["N", "4a", 0, 0.1844, 0.6393], ["Cl", "4a", 0, 0.4838, 0.2517]], "relaxed_in": "r²SCAN+rVV10", "starting_structure": "a measured one from the Crystallography Open Database"}, "values": {"sites": {"C1": {"Vzz_1e21_V_per_m2": -3.83, "asymmetry": 0.09}, "C2": {"Vzz_1e21_V_per_m2": 3.5, "asymmetry": 0.95}, "H1": {"Vzz_1e21_V_per_m2": 2.72, "asymmetry": 0.03, "isotope": "2H", "quadrupole_coupling_size_MHz": 0.188, "highest_NQR_line_MHz": 0.143}, "H2": {"Vzz_1e21_V_per_m2": 2.47, "asymmetry": 0.04, "isotope": "2H", "quadrupole_coupling_size_MHz": 0.171, "highest_NQR_line_MHz": 0.13}, "H3": {"Vzz_1e21_V_per_m2": 2.59, "asymmetry": 0.05, "isotope": "2H", "quadrupole_coupling_size_MHz": 0.179, "highest_NQR_line_MHz": 0.137}, "N1": {"Vzz_1e21_V_per_m2": -7.86, "asymmetry": 0.24, "isotope": "14N", "quadrupole_coupling_size_MHz": 3.88, "highest_NQR_line_MHz": 3.15}, "N2": {"Vzz_1e21_V_per_m2": 3.33, "asymmetry": 0.12, "isotope": "14N", "quadrupole_coupling_size_MHz": 1.64, "highest_NQR_line_MHz": 1.28}, "Cl": {"Vzz_1e21_V_per_m2": -2.6, "asymmetry": 0.08, "Vzz_axis": "at 73° to the line to its nearest atom, an H", "isotope": "35Cl", "quadrupole_coupling_size_MHz": 5.13, "highest_NQR_line_MHz": 2.57}}}, "ground_state": {"method": "r²SCAN+rVV10", "program": "dft", "energy_above_hull_meV_per_atom": 218, "magnetic_order": "none"}, "notes_on_the_results": {"notes": ["Among the atoms of Cl, Vzz lies along 2 different directions.", "By Löwdin's projections, Cl's p orbital along the axis of Vzz holds 1.94 electrons, and the two across it 1.88 each on average. These counts move charge from anions to cations, so they compare only between sites with like neighbours, and to about 0.03 electron. In our tests an imbalance of under 0.2 electron followed the gradient poorly.", "Where the asymmetry is near 1, Vzz's sign and axis say little.", "The remaining notes are on the crystal's structure and ground state.", "Its volume ends 7% smaller than in the measured structure from which it began. The calculation leaves out thermal and zero-point expansion.", "The crystal's relaxation began in space group P2_1 with 20 atoms in the primitive cell, and ended within 0.03 Å of the higher symmetry of space group Cmc2_1."]}, "run_times": {"this_property": ["r²SCAN+rVV10 single point with electric field gradients (20 atoms, 168 k-points): 11 s on 16 vCPUs (AMD EPYC).", "r²SCAN+rVV10 single point (20 atoms, 168 k-points): 13 s on 16 vCPUs (AMD EPYC).", "Together these used 6.4 vCPU-minutes."]}}